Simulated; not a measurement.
{"formula": "Ca4RhGa", "space_group": "C2/c", "property": "orbital make-up of the electronic states", "method": {"name": "r²SCAN, with Löwdin's projections of the states", "program": "our DFT code", "known_error": "In our tests on 61 crystals, our DFT code and VASP agreed within 0.05 eV on a centre and 1 point on a share nine times in ten, but another choice of orbitals often changes a share by 10 to 60% of itself, and typically moves a centre by 0.1 eV, or by 0.3 for an early metal's d and 0.7 for a metal's p."}, "notes": ["Our DFT code projects the states on free atoms' orbitals, made orthogonal by Löwdin's method, and our own script averages over energy, so counts and shares are approximate.", "A shell's centre is the mean energy of the middle 80% of its filled states, over all its element's atoms, and its marks are the means around their 10% and 90% points. Its count includes its share of the bonds, so a formally empty shell has one too.", "Energies are from the Fermi level, and states are counted down to −12 eV, or −17 for Ga 4s and Ga 4p. A shell may have gaps between its marks, so its centre is a mean and needn't be a level. Weight in a distant band can pull a mark far out, and the centre too.", "Densities of states are of both spins, and are converged to about 5%, except beside narrow peaks and in dips. Those at the Fermi level are averaged over about 0.1 eV, so beside a steep edge they take in its tail.", "The rest of the states lies in shells that aren't named, such as most elements' outer s, or in no orbital, as between the atoms. Most metals' empty p shells aren't projected on, so their neighbours' counts and shares take in part of that weight.", "The empty d shell of Ca is projected on for the shares, and not for the counts.", "The d shell of Ca is wide enough to take in part of the neighbours' states, so its weight at the Fermi level can be too high."], "values": {"filled_shells": {"Rh 4d": {"electrons_per_atom": 9.0, "centre_eV": -1.97, "lower_mark_eV": -2.5, "upper_mark_eV": -1.1}, "Ga 4s": {"electrons_per_atom": 1.7, "centre_eV": -5.8, "lower_mark_eV": -6.3, "upper_mark_eV": -3.2}, "Ga 4p": {"electrons_per_atom": 3.5, "centre_eV": -1.1, "lower_mark_eV": -2.4, "upper_mark_eV": -0.3}}, "states_at_the_fermi_level_per_eV_per_atom": 0.37, "mean_states_per_eV_per_atom_in_ranges_from_the_fermi_level": {"−1.5 to 0 eV": 0.72, "−0.3 to 0 eV": 0.34, "0 to 0.3 eV": 0.62, "0 to 1.5 eV": 0.76}, "shares_at_the_fermi_level_percent": {"Ca 3d": 43, "Ga 4p": 25, "Rh 4d": 6, "Ga 4s": 1, "the rest": 25}, "states_at_the_fermi_level_per_eV_per_atom_of_its_element": {"Ca 3d": 0.24, "Rh 4d": 0.14, "Ga 4s": 0.018, "Ga 4p": 0.56}}, "structure": {"cell": {"a": 9.159, "b": 13.578, "c": 6.241, "beta": 117.63}, "sites": [["Ca", "8f", 0.1186, 0.1713, 0.0782], ["Ca", "8f", 0.2096, 0.4359, 0.3014], ["Rh", "4e", 0, 0.0027, 0.25], ["Ga", "4e", 0, 0.6351, 0.25]], "relaxed_in": "r²SCAN", "starting_structure": "a calculated one from the Alexandria database"}, "ground_state": {"method": "r²SCAN", "program": "our DFT code", "energy_above_hull_meV_per_atom": 29, "magnetic_order": "none"}, "notes_on_the_results": {"notes": ["Within 1.5 eV of the Fermi level the density of states, per eV and atom and averaged over about 0.1 eV, is highest (1.19) at −1.10 eV. It stays above half of that from −1.63 to −0.33 eV, which reaches beyond those 1.5 eV. Within 1.5 eV of the Fermi level it is lowest (0.32) at −0.10 eV."]}, "run_times": {"this_property": ["Our DFT code, r²SCAN single point with density of states, 2 runs (12 atoms, 175 k-points, 1,200-point k-mesh for the density of states): 66 to 80 s each on 16 vCPUs (AMD EPYC).", "Of these, the runs added for the analysis of the shells (methods run: r²SCAN) used 21 vCPU-minutes.", "Of these, the runs added for the analysis of the Fermi level (methods run: r²SCAN) used 18 vCPU-minutes.", "A calculation may also rest on runs that weren't added for it."]}}